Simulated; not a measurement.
{"formula": "Gd2Ti2O7", "space_group": "Fd-3m", "property": "magnetic ordering temperature, exchange couplings and magnons", "method": {"name": "r²SCAN fit to collinear orders' energies, with a classical Monte Carlo", "program": "The DFT code and UppASD 6.0.2", "known_error": "Our tests had too few crystals with such spins to give its error."}, "notes": ["These values belong to the calculated collinear order, which may well not be the real one, and another order would have others.", "The couplings are from the energies of collinear orders, with the relaxed crystal held. 10 runs were made, in cells of up to 44 atoms. The k-meshes have 25 to 64 points.", "The model leaves out anisotropy, which can hold a collinear order against a small gain.", "The Curie–Weiss temperature is much rougher than an ordering temperature, and can have the wrong sign where couplings compete.", "A coupling's neighbours are the number of such pairs that an atom of its first site has, on average.", "With the same couplings, quantum spins S would have mean-field and Curie–Weiss temperatures (S + 1)/S times as large as these classical ones.", "The model leaves out the spins' dipolar energy, which matters where they order at a few kelvin.", "The remaining notes are on the crystal's structure and ground state.", "In a wide-gap oxide of Ti, V, Nb, Ta, Mo or W, the gap in r²SCAN is typically 0 to 15% below the measured edge of absorption, by our tests.", "r²SCAN can choose the wrong magnetic order, or give one to a crystal that really has none."], "caution": "Some of these results are doubtful; see the notes after them.", "structure": {"origin_choice": 2, "cell": {"a": 10.178}, "sites": [["Gd", "16c", 0, 0, 0], ["Ti", "16d", 0.5, 0.5, 0.5], ["O", "8a", 0.125, 0.125, 0.125], ["O", "48f", 0.4225, 0.125, 0.125]], "relaxed_in": "r²SCAN", "starting_structure": "a calculated one from the Materials Project"}, "values": {"neel_temperature_K": null, "mean_field_temperature_K": null, "curie_weiss_temperature_K": -18, "model_keeps_the_order": false, "magnon_bandwidth_meV": null, "mean_spins_with_what_they_induce_μB": {"Gd": 7.0}, "chief_couplings": [{"pair": "Gd–Gd", "distance_Å": 3.6, "neighbours": 6, "spins": "67% opposed", "J_meV": -0.76}, {"pair": "Gd–Gd", "distance_Å": 6.23, "neighbours": 12, "spins": "67% opposed", "J_meV": 0.0}, {"pair": "Gd–Gd", "distance_Å": 7.2, "neighbours": 6, "spins": "parallel", "J_meV": -0.02}]}, "measured": ["The measured magnetic order is antiferromagnetic, k = (1/2, 1/2, 1/2), partly ordered, at 0.07 K, by neutron diffraction, on a single crystal (Paddison et al., arXiv:1506.05045, 2015).", "The measured Néel temperature is 0.97 K, from the heat capacity, on a polycrystal (Raju et al., arXiv:cond-mat/9906043, 1999).", "The measured Weiss temperature is −9.6 K, from the magnetic susceptibility, on a polycrystal (Raju et al., arXiv:cond-mat/9906043, 1999).", "A real order can be non-collinear, or repeat over a longer distance than any of the few arrangements that are calculated.", "A measured Weiss temperature is the intercept of a fit, and depends on the range that is fitted and on the crystal field as well as on the exchange.", "Measured: Curie-Weiss temperature -10 K (pyrochlore, magnetic susceptibility).", "Measured: Curie-Weiss temperature -9.6 K (from the magnetic susceptibility, on a polycrystal)."], "ground_state": {"method": "r²SCAN", "program": "dft", "energy_above_hull_meV_per_atom": 0, "magnetic_order": "antiferromagnetic"}, "notes_on_the_results": {"notes": ["They are fitted to E = −Σ J e·e over pairs of unit vectors, so a positive J favours parallel spins. There are 4 couplings, out to 7.2 Å, which take in those of longer bonds. Of the couplings, 1 is too small to tell from none, and taken as none. The fit misses the energies by 0.00 meV per spin, where those energies span 3.1 meV per spin. One of the orders lies 0.07 meV per spin below the calculated order.", "All of one atom's couplings add up to: Gd +1.42 meV. In such a sum each counts as positive where it favours this order. In the model, parallel spins lie 3.0 meV per spin above this order, with the structure held.", "Cooled in UppASD, the model ends in a spiral or canted state, 0.08 meV per spin below this order. That gain is 10.1% of the cooled state's energy. In that state the Gd–Gd pairs at 3.60 Å that are opposed in this order have a mean cosine of 0.00, and the Gd–Gd pairs at 3.60 Å that are parallel in this order have a mean cosine of −1.00.", "In a classical Monte Carlo (UppASD) the cooled state orders at 0.21 K, against 6.1 K in mean field. Since that state isn't the collinear order that was calculated, neither of its temperatures is given as a value. Many other orders have almost the same energy, and the order in which the simulated sample began may only be frozen in, so the Monte Carlo's figure is an upper bound.", "The remaining notes are on the crystal's structure and ground state.", "Learned potentials relaxed some other structures of this formula and put them higher, and DFT didn't calculate them, so one may still be lower."]}, "run_times": {"this_property": ["r²SCAN single point, 3 runs (22 atoms, 4×4×4 k-mesh, spin-polarised): 59 to 94 s each on 4 vCPUs, summing to 3.8 min.", "r²SCAN single point, 7 runs (44 atoms, spin-polarised): from 17 s (25 k-points) to 2.0 min (36 k-points) on 16 vCPUs, summing to 6.8 min.", "UppASD, classical Heisenberg Monte Carlo temperature scan with the model's ground state (4 spins and 48 couplings per cell, supercells of some thousands of spins): 24 s on 16 vCPUs (Intel Xeon).", "Together these used 2.2 vCPU-hours."]}}